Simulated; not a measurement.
{"formula": "VGa12Al6", "space_group": "R-3", "property": "electric field gradients and quadrupole couplings", "method": {"name": "r²SCAN", "program": "dft", "known_error": "In our tests on 74 crystals, 83 quadrupole couplings of various elements lay typically 10% from the measured ones, and within 25% four times in five, though small ones can be far off."}, "notes": ["The gradients are for atoms at rest. Vzz is the tensor's principal value of largest size. A coupling is the size of eQVzz/h, for the isotope's tabulated quadrupole moment Q (Stone, IAEA, INDC(NDS)-0833, 2021). A site's number counts its element's sites in the structure's order."], "caution": "Some of these results are doubtful; see the notes after them.", "structure": {"cell": {"a": 8.956, "c": 14.494}, "sites": [["V", "3a", 0, 0, 0], ["Ga", "18f", 0.0173, 0.1824, 0.8461], ["Ga", "18f", 0.0911, 0.2219, 0.4212], ["Al", "18f", 0.0148, 0.4681, 0.3457]], "relaxed_in": "r²SCAN", "starting_structure": "a calculated one from the Alexandria database"}, "values": {"sites": {"V": {"Vzz_1e21_V_per_m2": 2.54, "asymmetry": 0.0, "isotope": "51V", "quadrupole_coupling_size_MHz": 3.19, "highest_NQR_line_MHz": 0.684}, "Ga1": {"Vzz_1e21_V_per_m2": -8.35, "asymmetry": 0.63, "isotope": "69Ga", "quadrupole_coupling_size_MHz": 34.5, "highest_NQR_line_MHz": 18.4}, "Ga2": {"Vzz_1e21_V_per_m2": 4.57, "asymmetry": 0.45, "isotope": "69Ga", "quadrupole_coupling_size_MHz": 18.9, "highest_NQR_line_MHz": 9.76}, "Al": {"Vzz_1e21_V_per_m2": -1.77, "asymmetry": 0.08, "Vzz_axis": "at 27° to its shortest bond (to Ga)", "isotope": "27Al", "quadrupole_coupling_size_MHz": 6.28, "highest_NQR_line_MHz": 1.88}}}, "ground_state": {"method": "r²SCAN", "program": "dft", "energy_above_hull_meV_per_atom": 108, "magnetic_order": "none"}, "notes_on_the_results": {"notes": ["Among the atoms of Al, Vzz lies along 3 different directions.", "By Löwdin's projections, Al's p orbital along the axis of Vzz holds 0.74 electrons, and the two across it 0.64 each on average. These counts move charge from anions to cations, so they compare only between sites with like neighbours, and to about 0.03 electron. In our tests an imbalance of under 0.2 electron followed the gradient poorly.", "At V, Ga1 and Ga2, a coarser mesh of k-points may change the gradient by up to a quarter, or by 0.04 × 10²¹ V/m² where it is small."]}, "run_times": {"this_property": ["r²SCAN single point with electric field gradients, 2 runs (19 atoms): 23 s (7×7×7 k-mesh) and 44 s (640 k-points) on 16 vCPUs (Intel Xeon).", "r²SCAN single point (19 atoms, 7×7×7 k-mesh): 31 s on 16 vCPUs (Intel Xeon).", "Together these used 26 vCPU-minutes."]}}